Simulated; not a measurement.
{"formula": "RhTe2S6", "space_group": "C2/m", "property": "relaxed structure and formation energy", "method": {"name": "r²SCAN+rVV10", "program": "dft", "known_error": "On crystals of molecules or chains in our tests, it missed measured formation enthalpies by 0.07 eV per atom and volumes by 3% on average. Its competing phases and elements may have used any of our builds. Put on one zero, their energies agreed within 0.13 meV per atom in nine of ten, but about one magnetic run in fifty ended in another state."}, "notes": ["The values with spin–orbit coupling rest on a further run, with no atom moved. All the others leave it out.", "The hull is built from a list of measured and predicted phases of these elements, in the same method. Most of those were relaxed by a learned potential and then loosely by DFT, which in a few left the potential's cell as it was.", "In our tests the cohesive energies of 22 transition metals missed by 0.4 eV per atom on average, and a compound carries its elements' errors in proportion.", "The states at the Fermi level are averaged over about 0.1 eV.", "A label such as S1 counts that element's sites, in the structure's order.", "The formation energy is relative to fcc Rh, trigonal Te and orthorhombic S₈.", "Our list of phases has no other structure of this formula, so none was compared."], "values": {"formation_energy_eV_per_atom": -0.122, "energy_above_hull_meV_per_atom": 91, "cohesive_energy_eV_per_atom": 3.38, "band_gap_eV": 0.0, "states_at_fermi_level_per_eV_per_atom": 0.16, "unenhanced_sommerfeld_coefficient_mJ_per_K2_per_mol_of_atoms": 0.38, "density_g_per_cm3": 4.49, "volume_Å3_per_atom": 22.64, "magnetic_order": "none", "formation_energy_with_spin_orbit_eV_per_atom": -0.115, "band_gap_with_spin_orbit_eV": 0.0, "states_at_fermi_level_with_spin_orbit_per_eV_per_atom": 0.16, "dimensions_of_bonding": 1, "is_polar": false, "nearest_neighbours_Å": {"Rh–S": 2.35, "Te–S": 2.49}, "neighbours": {"Rh": "6 S (2 at 2.35 and 4 at 2.39 Å) [RhS₆ octahedron, angles 82 to 98°]", "Te": "6 S (5 at 2.49 to 2.63 and 1 at 3.07 Å)", "S1": "1 Rh at 2.35 Å and 2 Te at 2.63 Å", "S2": "3 Te (2 at 2.57 and 1 at 3.07 Å, the nearest two 88° apart)", "S3": "2 Rh at 2.39 Å and 1 Te at 2.49 Å"}, "shortest_distances_of_other_pairs_Å": {"Rh–Rh": 3.59}, "lowest_mixture_of_other_formulas": [{"formula": "Rh3S8", "space_group": "P2_1/c", "share_of_atoms": 0.407, "formation_energy_eV_per_atom": -0.525, "structure_is_by_analogy": true}, {"formula": "S", "share_of_atoms": 0.37}, {"formula": "Te", "share_of_atoms": 0.222}], "energy_above_that_mixture_meV_per_atom": 91}, "structure": {"cell": {"a": 11.775, "b": 3.591, "c": 10.593, "beta": 114.55}, "sites": [["Rh", "2a", 0, 0, 0], ["Te", "4i", 0.34, 0, 0.6777], ["S", "4i", 0.0175, 0, 0.7866], ["S", "4i", 0.3313, 0, 0.3835], ["S", "4i", 0.3536, 0, 0.9186]], "relaxed_in": "r²SCAN+rVV10", "before_relaxation": {"source": "a calculated one from the Alexandria database", "space_group": "C2/m", "cell": {"a": 12.95, "b": 3.635, "c": 10.821, "beta": 116.59}, "sites": [["Rh", "2a", 0, 0, 0], ["Te", "4i", 0.342, 0, 0.6764], ["S", "4i", 0.0075, 0, 0.7846], ["S", "4i", 0.3162, 0, 0.3817], ["S", "4i", 0.3643, 0, 0.9193]]}}, "notes_on_the_results": {"notes": ["DFT reaches this structure both by itself and after a learned potential has taken the relaxation's first steps. No distortion of lower symmetry was looked for, except any that an order of spins or orbitals brings, so the crystal may be unstable against one.", "Through its 6 S, Rh shares edges with 2 Rh and 4 Te. Through its 6 S, Te shares edges with 2 Rh and 4 Te.", "The strongest bonds, judged by their lengths, form chains, and the shortest contact between those is Te–S at 3.07 Å.", "No lower state came from starting with parallel spins."]}, "run_times": {"relaxation_and_ground_state": ["The learned potential PET-MAD, first guess at the structure, which DFT may not use (9 atoms): 12 s on 4 vCPUs (AMD EPYC).", "r²SCAN+rVV10 single point, 3 runs (9 atoms): from 12 s (54 k-points, spin-polarised) to 13 s (180 k-points, light settings) on 4 vCPUs (AMD EPYC), summing to 38 s.", "r²SCAN+rVV10 single point, 2 runs (9 atoms, 180 k-points, spin-polarised, light settings): 6 to 8 s each on 16 vCPUs (AMD EPYC).", "r²SCAN+rVV10 relaxation, 4 runs (9 atoms): from 9 s (80 k-points, 7 steps) to 16 s (180 k-points, 10 steps) on 16 vCPUs (AMD EPYC), summing to 47 s.", "r²SCAN+rVV10 single point with band energies (9 atoms, 288 k-points, bands at 282 k-points): 10 s on 16 vCPUs (AMD EPYC).", "r²SCAN+rVV10 single point with density of states (9 atoms, 135 k-points, 1,080-point k-mesh for the density of states): 12 s on 16 vCPUs (AMD EPYC).", "r²SCAN+rVV10+SOC single point with density of states (9 atoms, 135 k-points, 1,080-point k-mesh for the density of states): 45 s on 16 vCPUs (AMD EPYC).", "Together these used 37 vCPU-minutes."]}}